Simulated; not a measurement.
{"material": "amorphous SiO₂/largely crystalline HfO₂ with an oxide layer of 75% Ge and 25% B", "family": "dipole layers between amorphous silica and largely crystalline hafnia", "design": {"dopant": "Ge", "codopant": "B", "share": 25}, "added_cations_1e14_per_cm2": {"B": 1.81, "Ge": 5.44}, "method": "Learned potentials made this structure. NEP89 quenched the two films, and PET-MAD relaxed them, and then, with every mass set to 25 u, melted the middle of the stack at 5000 K, held it at 3200 K for 4.5 ps, cooled it to 1400 K in 9 ps and then to 100 K, and relaxed it. r²SCAN at 500 eV (PAW, Γ point, dipole correction) then relaxed it for up to 12 steps, towards 0.12 eV/Å. Atoms tagged 0 stayed where the potentials put them, and those tagged 2 moved as one body. The undoped stacks' and crystalline oxides' values were calculated beforehand in the DFT code, with the same PAW files. A threshold shift is the vacuum step of a blank, which is the same stack with a layer of HfO₂, less this stack's.", "check_against_measurements": "This method missed its check: for six elements, differences between mean shifts were 0.32 V off, where 0.25 was allowed and predicting no change gives 0.44. That supports a large change's direction, and not its size. The other quantities are unchecked. No measured shift was compared for B. No measured shift was compared for Ge.", "limits": "There is no silicon channel, gate metal or fixed charge, and the layer was put at the interface by hand. The potentials have no explicit long-range electrostatics. PET-MAD's energies favour large dipoles more than r²SCAN's do, so it probably exaggerates differences between layers. The slab's free faces can set its gap. The melt's height is fixed by an assumed volume for each oxide, which the added thickness mostly repeats.", "note": "This is one small glass. Its step scatters from glass to glass by 0.6 to 1.2 V, depending on the layer, so only the mean of many is a prediction. A state's shares are as the DFT code divides it among the atoms, and another division would give other shares.", "zero_of_the_shifts": "The blank only adds HfO₂ to HfO₂, which should shift nothing, yet its vacuum step lies 0.26 ± 0.05 V from that of the stack with no layer, for an unknown cause. So the zero of these shifts is unsure by about that much, and those from the blank were mostly more negative than the measured ones. This layer's mean shift is negative from the blank and positive from the stack with no layer, so the calculation doesn't show which way it moves a threshold.", "threshold_shift_of_all_cells_V": {"mean": -0.161, "standard_error": 0.087, "cells": 124, "mean_from_the_stack_with_no_layer": 0.099}, "r2SCAN": {"vacuum_step_hafnia_less_silica_eV": -0.657, "slab_gap_eV": 3.856, "highest_filled_state_shares": {"O": 0.95, "Si": 0.0, "Hf": 0.05, "B": 0.0, "Ge": 0.0}, "lowest_empty_state_shares": {"O": 0.61, "Si": 0.09, "Hf": 0.06, "B": 0.0, "Ge": 0.24}, "threshold_shift_V": -0.445, "largest_force_left_eV_per_angstrom": 0.234, "dopants": {"B": {"effective_coordination_number": 2.99, "oxygen_bond_angstrom": 1.378, "share_of_its_oxygens_on_Si": 0.17, "share_of_its_oxygens_on_Hf": 0.5}, "Ge": {"effective_coordination_number": 4.13, "oxygen_bond_angstrom": 1.765, "share_of_its_oxygens_on_Si": 0.41, "share_of_its_oxygens_on_Hf": 0.36}}, "Si_O_Si_bridges": 41, "oxygens_on_one_Si": 14, "O_O_bonds": 0}, "structure_from_the_learned_potentials": {"cell_angstrom": [10.5, 10.5, 29.0], "elements": "O Si O Si O O Si Si O Si O Si O O O O Si O O O O Si Si O O O Si O O O O O Si O O O O Si O O O O Si O O Si Si Si O O O Si O O Si O O O O O O Si Si O O O O O Si Si Si Si O O O O O Hf O Hf O Hf O O O O Hf O O O Hf O O O Hf Hf O O O O O Hf O O O Hf O O O O O Hf Hf Hf Hf Hf Hf O O Hf O O O O Hf Hf O Hf O O Hf O Hf O O O O Hf Hf Hf O O O O B O O Ge Ge O O O O B O Ge O O O O O Ge Ge O Ge O O", "tags": "11000111100000111010100001100110101010001001010000001100100111111111110012121112111122121221121111122122122212211212212221221212222211112212121111111111111111111111111", "positions_angstrom": [[3.441, 0.206, 12.966], [6.953, 1.122, 10.66], [5.775, 4.204, 5.554], [0.482, 7.724, 6.197], [7.397, 4.171, 7.564], [2.144, 3.414, 9.862], [4.598, 10.189, 11.972], [5.022, 7.25, 12.494], [7.036, 3.722, 12.615], [7.151, 4.893, 6.117], [1.87, 5.605, 8.433], [2.647, 4.184, 8.443], [4.549, 8.046, 6.455], [10.038, 4.964, 7.429], [6.87, 2.411, 9.655], [6.829, 5.318, 10.536], [6.169, 6.641, 9.887], [0.224, 9.252, 5.653], [7.401, 7.739, 9.835], [6.677, 8.81, 7.568], [5.69, 0.865, 11.648], [1.114, 0.074, 6.106], [10.056, 5.0, 5.798], [2.691, 8.866, 8.358], [0.391, 0.531, 7.474], [3.636, 6.767, 13.261], [1.266, 6.307, 16.683], [0.072, 7.45, 7.773], [1.223, 1.496, 5.324], [10.214, 6.003, 9.97], [1.498, 8.665, 13.429], [8.544, 4.627, 5.293], [2.568, 9.751, 9.74], [0.797, 4.043, 5.317], [9.224, 2.43, 13.539], [3.434, 2.932, 5.609], [6.925, 10.301, 9.732], [5.918, 7.465, 7.086], [4.088, 4.281, 7.708], [10.306, 6.548, 5.315], [9.1, 8.122, 18.66], [8.363, 1.619, 7.659], [0.286, 5.98, 8.453], [0.53, 2.299, 11.58], [2.669, 10.062, 6.159], [7.251, 5.215, 12.109], [9.507, 0.617, 8.281], [7.537, 9.067, 8.914], [5.611, 6.534, 8.379], [2.092, 7.518, 6.145], [8.942, 9.605, 8.386], [4.738, 3.371, 6.511], [8.378, 1.163, 11.456], [10.174, 1.565, 9.465], [7.131, 2.637, 8.049], [1.788, 3.089, 7.571], [1.275, 6.343, 15.064], [5.706, 2.26, 7.282], [6.842, 6.506, 6.149], [8.767, 7.148, 16.119], [3.962, 9.688, 10.547], [9.727, 1.573, 12.275], [9.48, 8.255, 17.065], [6.308, 6.312, 12.961], [0.99, 6.15, 12.292], [1.362, 9.029, 10.578], [5.282, 8.844, 12.647], [2.159, 0.826, 9.715], [1.154, 2.072, 10.06], [10.053, 6.413, 11.536], [1.808, 2.898, 5.933], [3.081, 8.616, 6.793], [7.639, 4.309, 15.182], [2.094, 9.032, 23.703], [3.929, 3.073, 18.032], [5.594, 9.03, 23.699], [2.089, 5.569, 20.041], [0.518, 6.633, 19.58], [5.637, 7.879, 19.974], [3.845, 2.633, 23.265], [7.388, 5.446, 17.85], [3.684, 1.702, 19.56], [8.933, 0.08, 20.129], [8.348, 1.597, 15.783], [3.847, 4.102, 21.874], [7.346, 4.101, 21.883], [7.12, 6.038, 16.016], [2.103, 6.589, 23.647], [2.104, 0.202, 20.068], [0.344, 4.105, 21.886], [7.343, 2.628, 23.269], [3.463, 1.626, 15.39], [5.09, 5.323, 19.813], [9.093, 6.588, 23.654], [5.656, 4.089, 18.405], [0.258, 1.395, 19.598], [4.97, 9.923, 15.425], [7.434, 3.111, 18.225], [2.832, 6.206, 17.238], [2.098, 3.781, 23.695], [7.348, 1.376, 21.683], [3.923, 6.988, 19.601], [3.852, 6.63, 21.689], [0.336, 1.379, 21.688], [0.652, 7.756, 17.276], [5.597, 5.22, 22.171], [0.342, 9.351, 21.889], [7.347, 6.629, 21.692], [9.698, 8.003, 11.784], [3.842, 9.35, 21.882], [9.092, 3.78, 23.703], [9.138, 4.166, 18.398], [2.184, 2.456, 17.034], [3.845, 7.882, 23.276], [2.252, 0.064, 14.604], [0.344, 7.884, 23.282], [9.094, 5.221, 22.179], [1.844, 2.597, 19.18], [5.595, 1.337, 23.635], [7.344, 7.881, 23.279], [3.843, 1.376, 21.683], [9.411, 5.392, 19.951], [7.346, 9.348, 21.884], [5.595, 6.586, 23.648], [2.216, 9.484, 18.066], [0.342, 2.633, 23.273], [6.035, 0.032, 19.944], [5.595, 10.464, 22.166], [0.346, 6.631, 21.697], [9.092, 9.032, 23.707], [2.092, 10.468, 22.172], [5.591, 3.778, 23.696], [7.208, 8.896, 19.503], [8.195, 0.725, 17.865], [9.231, 2.735, 19.876], [2.058, 8.049, 19.526], [2.092, 1.341, 23.64], [9.092, 10.468, 22.172], [7.414, 1.61, 19.646], [2.097, 5.221, 22.173], [8.83, 5.62, 12.221], [9.09, 1.338, 23.646], [10.465, 0.151, 12.789], [5.569, 2.571, 19.851], [7.506, 1.29, 16.827], [5.658, 7.339, 15.682], [6.169, 1.866, 14.204], [0.458, 9.156, 12.047], [5.295, 8.708, 16.672], [10.389, 2.521, 17.52], [6.138, 1.428, 16.889], [6.747, 8.966, 17.594], [2.589, 4.193, 16.143], [3.5, 5.084, 16.657], [0.906, 1.255, 15.588], [1.922, 6.922, 13.55], [4.925, 6.997, 10.877], [4.056, 8.444, 17.925], [2.344, 9.33, 16.027], [9.534, 9.627, 16.188], [4.859, 5.018, 16.702], [9.918, 0.85, 16.637], [7.609, 2.914, 14.123], [0.48, 0.126, 18.014], [5.17, 1.165, 15.44], [0.302, 5.376, 17.643], [3.267, 0.701, 17.848]]}, "structure_after_r2SCAN": {"cell_angstrom": [10.5, 10.5, 29.0], "elements": "O Si O Si O O Si Si O Si O Si O O O O Si O O O O Si Si O O O Si O O O O O Si O O O O Si O O O O Si O O Si Si Si O O O Si O O Si O O O O O O Si Si O O O O O Si Si Si Si O O O O O Hf O Hf O Hf O O O O Hf O O O Hf O O O Hf Hf O O O O O Hf O O O Hf O O O O O Hf Hf Hf Hf Hf Hf O O Hf O O O O Hf Hf O Hf O O Hf O Hf O O O O Hf Hf Hf O O O O B O O Ge Ge O O O O B O Ge O O O O O Ge Ge O Ge O O", "tags": "11000111100000111010100001100110101010001001010000001100100111111111110012121112111122121221121111122122122212211212212221221212222211112212121111111111111111111111111", "positions_angstrom": [[3.566, 0.09, 12.849], [7.035, 1.148, 10.668], [5.775, 4.204, 5.554], [0.482, 7.724, 6.197], [7.397, 4.171, 7.564], [2.185, 3.392, 9.849], [4.747, 10.154, 11.858], [5.17, 7.229, 12.422], [7.127, 3.735, 12.556], [7.151, 4.893, 6.117], [1.87, 5.605, 8.433], [2.647, 4.184, 8.443], [4.549, 8.046, 6.455], [10.038, 4.964, 7.429], [6.898, 2.423, 9.651], [6.962, 5.296, 10.451], [6.232, 6.608, 9.856], [0.224, 9.252, 5.653], [7.432, 7.735, 9.818], [6.677, 8.81, 7.568], [5.786, 0.896, 11.664], [1.114, 0.074, 6.106], [10.056, 5.0, 5.798], [2.691, 8.866, 8.358], [0.391, 0.531, 7.474], [3.828, 6.769, 13.237], [1.911, 6.117, 16.664], [0.072, 7.45, 7.773], [1.223, 1.496, 5.324], [10.274, 5.974, 9.982], [1.66, 8.574, 13.536], [8.544, 4.627, 5.293], [2.661, 9.739, 9.744], [0.797, 4.043, 5.317], [9.449, 2.422, 13.516], [3.434, 2.932, 5.609], [6.981, 10.313, 9.753], [5.918, 7.465, 7.086], [4.088, 4.281, 7.708], [10.306, 6.548, 5.315], [9.816, 7.99, 18.675], [8.363, 1.619, 7.659], [0.286, 5.98, 8.453], [0.664, 2.179, 11.568], [2.669, 10.062, 6.159], [7.386, 5.224, 12.023], [9.507, 0.617, 8.281], [7.537, 9.067, 8.914], [5.611, 6.534, 8.379], [2.092, 7.518, 6.145], [8.942, 9.605, 8.386], [4.738, 3.371, 6.511], [8.453, 1.227, 11.451], [10.208, 1.567, 9.45], [7.131, 2.637, 8.049], [1.788, 3.089, 7.571], [1.696, 6.081, 15.059], [5.706, 2.26, 7.282], [6.842, 6.506, 6.149], [9.526, 6.949, 16.154], [4.134, 9.718, 10.407], [9.848, 1.495, 12.26], [10.236, 8.057, 17.103], [6.474, 6.328, 12.828], [1.142, 6.077, 12.305], [1.572, 9.005, 10.709], [5.455, 8.822, 12.513], [2.21, 0.795, 9.653], [1.213, 2.029, 10.032], [10.205, 6.362, 11.559], [1.808, 2.898, 5.933], [3.081, 8.616, 6.793], [8.076, 4.279, 15.133], [2.96, 8.828, 23.79], [4.796, 2.772, 18.065], [6.461, 8.825, 23.786], [2.942, 5.294, 20.119], [1.423, 6.359, 19.68], [6.546, 7.789, 20.021], [4.711, 2.428, 23.352], [8.177, 5.225, 17.916], [4.587, 1.408, 19.612], [9.805, -0.096, 20.216], [9.123, 1.271, 16.053], [4.714, 3.898, 21.962], [8.213, 3.896, 21.97], [7.815, 5.939, 16.143], [2.969, 6.384, 23.735], [2.949, -0.034, 20.138], [1.21, 3.9, 21.974], [8.21, 2.423, 23.357], [4.153, 1.374, 15.456], [5.937, 5.183, 19.854], [9.96, 6.384, 23.742], [6.456, 3.898, 18.467], [1.083, 1.176, 19.691], [5.687, 9.712, 15.382], [8.243, 2.878, 18.262], [3.504, 6.097, 17.04], [2.964, 3.576, 23.782], [8.215, 1.171, 21.771], [4.875, 6.877, 19.74], [4.719, 6.426, 21.776], [1.203, 1.174, 21.776], [1.373, 7.55, 17.336], [6.463, 5.015, 22.258], [1.208, 9.146, 21.977], [8.214, 6.424, 21.78], [9.874, 7.939, 11.825], [4.709, 9.146, 21.97], [9.959, 3.575, 23.79], [9.939, 3.966, 18.478], [2.999, 2.237, 17.154], [4.712, 7.677, 23.363], [2.9, -0.131, 14.727], [1.21, 7.679, 23.37], [9.961, 5.016, 22.266], [2.721, 2.335, 19.251], [6.462, 1.132, 23.722], [8.211, 7.676, 23.366], [4.71, 1.171, 21.771], [10.259, 5.187, 20.025], [8.213, 9.143, 21.972], [6.462, 6.382, 23.736], [2.998, 9.23, 18.119], [1.209, 2.428, 23.36], [6.76, -0.07, 20.042], [6.462, 10.26, 22.253], [1.213, 6.426, 21.785], [9.959, 8.827, 23.794], [2.959, 10.263, 22.259], [6.458, 3.574, 23.783], [8.044, 8.891, 19.385], [8.704, 0.322, 18.129], [10.062, 2.546, 19.957], [2.906, 7.8, 19.583], [2.959, 1.136, 23.727], [9.959, 10.263, 22.26], [8.218, 1.495, 19.779], [2.964, 5.016, 22.26], [8.972, 5.547, 12.203], [9.957, 1.133, 23.733], [10.426, 0.042, 12.763], [6.391, 2.464, 19.966], [8.206, 0.944, 17.004], [6.32, 7.12, 15.592], [6.727, 1.723, 14.264], [0.623, 9.094, 12.157], [5.984, 8.467, 16.616], [11.178, 2.292, 17.638], [6.837, 1.16, 16.962], [7.479, 8.609, 17.499], [3.398, 3.942, 16.24], [4.225, 4.945, 16.68], [1.586, 1.074, 15.606], [2.118, 6.829, 13.553], [4.976, 6.931, 10.828], [4.839, 8.208, 17.945], [3.059, 9.06, 16.07], [10.309, 9.431, 16.257], [5.578, 4.913, 16.873], [10.703, 0.646, 16.698], [7.87, 3.01, 13.977], [1.286, -0.07, 18.064], [5.859, 0.943, 15.542], [1.073, 5.141, 17.684], [4.081, 0.421, 17.892]]}, "run_times": ["melt and quench of 2 cells with the learned potential PET-MAD, 64 runs (167 atoms): 2,628 to 5,734 s each on 4 vCPUs (AMD EPYC, Intel Xeon).", "r²SCAN relaxation, 127 runs (167 atoms): 89 to 947 s each on 16 vCPUs (AMD EPYC, Intel Xeon).", "HSE06 single point, 4 runs (167 atoms): 550 to 1,149 s each on 16 vCPUs (AMD EPYC, Intel Xeon)."]}